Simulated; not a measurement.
{"title": "an adsorbed AlF₂ taking F from the terrace, and leaving as AlF₃, on Al(111) with 1 F on the cell's terrace", "sort": "a metal adatom's uptake of a ligand, and its desorption", "process": "chemical etching, by neutral molecules or atoms in a vacuum, with no ions, light or solvent", "equation": "*AlF₂ + *F → AlF₃(g)", "notation": "A star marks an atom or group that is bound to the metal, and (g) one molecule in the gas. The adatom is written with every ligand that touches it, whether or not that also touches the terrace.", "surface": "Al(111), with one Al adatom as *AlF₂, and 1 further F on the terrace in each cell (0.9 per nm²). A learned potential relaxed 240 arrangements, and DFT 3 of the lowest that have just those ligands on the adatom, a further F near it and a whole terrace. The lowest that kept those ligands and the terrace in DFT is used, and another form may be lower.", "series": [{"series": "A metal's adatom takes a ligand from the terrace and desorbs (the element that it takes: F; the atoms of that element that it already has: 2; its other ligands, which are O atoms: 0; the atoms of that element on the cell's terrace: 1)", "what_changes": "the metal and its face", "here": "Al on Al(111)"}, {"series": "A metal's adatom takes a ligand from the terrace and desorbs (the metal and its face: Al on Al(111); the atoms of that element that it already has: 2; its other ligands, which are O atoms: 0; the atoms of that element on the cell's terrace: 1)", "what_changes": "the element that it takes", "here": "F"}, {"series": "A metal's adatom takes a ligand from the terrace and desorbs (the metal and its face: Al on Al(111); the element that it takes: F; its other ligands, which are O atoms: 0; the atoms of that element on the cell's terrace: 1)", "what_changes": "the atoms of that element that it already has", "here": 2}, {"series": "A metal's adatom takes a ligand from the terrace and desorbs (the metal and its face: Al on Al(111); the element that it takes: F; the atoms of that element that it already has: 2; its other ligands, which are O atoms: 0)", "what_changes": "the atoms of that element on the cell's terrace", "here": 1}], "method": {"slab": "The slab was cut from the bulk crystal, with 4 atomic layers. The lowest 2 are held at the bulk's places. For this record DFT relaxed all but the 32 held atoms of the slab's 68 (Al₆₅F₃), in a periodic cell of 11.28 by 11.28 Å at 120° (1.10 nm²) that is 22.5 Å high.", "dft": "Plane-wave PAW DFT, with a cutoff of 570 eV (around which the plane waves fade out), a 3×3 mesh of k-points centred on Γ, Gaussian smearing of 0.2 eV and a dipole correction. Each gas is one molecule in a box, at the same cutoff. Structures were converged on r²SCAN+rVV10's own forces, to 0.03 eV/Å unless a doubt says otherwise, by our optimiser, in which a learned potential only chooses the next point. Each energy is then a single point with a search for lower electronic states, magnetic ones included. The values in rev-vdW-DF2 and RPBE are such single points on r²SCAN+rVV10's structures, and not those methods' own minima or saddles. RPBE has no dispersion term, so can put a state that dispersion binds, as it does a large adsorbed molecule, far too high.", "search": "Paths were searched with the potential PET-MAD (PET-MAD-S 1.6, learned from r²SCAN without spin), with D3(BJ) added. From 2 choices of reacting atoms it relaxed 80 poses with the bonds half made, tried to climb from 2 of them to saddles, and drove the bonds from 10 other starts, and found 4 paths, repeats included. The choices were of these sorts: with F pulled along the terrace; with F pulled off the terrace. 2 of the lowest paths were then tried in DFT. The record gives the lowest, preferring those without side reactions. A lower path, or another reaction altogether, may exist. Beside those counts, a second search from 22 new starts, with another learned potential, offered DFT no further path.", "zero_point_terms": "They are harmonic, from the vibrations of 7 atoms at and around the reacting bonds, with all the others held.", "warnings": "The optimiser's points go through the program's interface for dynamics, which can warn of a trajectory's energy whenever the search jumps to an unrelated structure. A real change of electronic state at a given structure shows against its single point, and is then listed as a doubt."}, "known_errors": ["This sort of step hasn't been checked against measurements. In a related check of 14 measured bonds of H, O, Cl and I atoms to metals, r²SCAN+rVV10 overbound by a mean 12% (28% in the four with a halogen), where RPBE erred by 5%.", "In 25 such steps whose site and path were searched again, from other seeds and harder, the barrier moved by a mean 0.09 eV (16%). It fell by 0.1 to 0.2 eV in four, and rose by 0.1 to 0.5 eV in six. ", "Energies are electronic ones, extrapolated to no smearing, with no zero-point, thermal or entropy terms and no spin–orbit coupling. They hold for this slab and coverage, and the slab's size wasn't varied for this case.", "The adatom stands for one that a step edge, an ion or earlier etching has supplied, and the cost of making it isn't included. Real metals often etch through a thicker reacted layer, or as dimers and trimers, which weren't calculated."], "reacting_bonds": {"mechanism_searched": "The adatom binds one more F, which may also stay bound to the terrace. The path ends at the adsorbed AlF₃, if that has a minimum, and the desorption is then given only as an energy.", "bonds_to_form": ["Al65–F68"]}, "outcome": "No barrier was found along this path. DFT followed it downhill to the reacted state. It starts 0.00 eV below the surface before the step. That took a rough scan of the bonds' lengths out of a shallow minimum, which rose by no more than 0.01 eV. The step's largest rise is from the path's end to the products apart. At the path's end the new ligand is on 1 terrace atom.", "values": [{"quantity": "barrier from the path's start to its end", "definition": "No saddle was found, in r²SCAN+rVV10. The other methods didn't test that.", "eV": {"r²SCAN+rVV10": 0.0}}, {"quantity": "largest rise", "definition": "Each method's own largest rise from one state to a later one, between the reactants and the products, among the states that it calculated. In r²SCAN+rVV10 it's from the path's end to the products apart.", "eV": {"r²SCAN+rVV10": 1.58, "rev-vdW-DF2": 1.4, "RPBE": 0.78}, "agreement": "The slab's 2 methods with dispersion span 0.18 eV, or 11% of r²SCAN+rVV10's value.", "zero_point_term_to_add_eV": {"r²SCAN+rVV10": -0.02}}, {"quantity": "reaction energy", "definition": "The energy of the products apart less that of the surface before the step. It's negative where the step releases energy. The surface after was relaxed from this path's end, and may not be in its lowest form.", "eV": {"r²SCAN+rVV10": 0.76, "rev-vdW-DF2": 0.68, "RPBE": 0.11}, "agreement": "The slab's 2 methods with dispersion agree on the sign, and span 0.08 eV, or 11% of r²SCAN+rVV10's value. RPBE, without dispersion, has the same sign as r²SCAN+rVV10.", "zero_point_term_to_add_eV": {"r²SCAN+rVV10": 0.0}}, {"quantity": "reaction energy before anything leaves", "definition": "The energy of the path's end less that of the surface before the step. The path's end may not be the adsorbed product's lowest form.", "eV": {"r²SCAN+rVV10": -0.83, "rev-vdW-DF2": -0.72, "RPBE": -0.67}, "agreement": "The slab's 2 methods with dispersion agree on the sign, and span 0.11 eV, or 13% of r²SCAN+rVV10's value. RPBE, without dispersion, has the same sign as r²SCAN+rVV10.", "zero_point_term_to_add_eV": {"r²SCAN+rVV10": 0.02}}, {"quantity": "desorption energy of what leaves", "definition": "The energy of the products apart less that of the path's end. It includes the surface's relaxation afterwards, and no barrier to it was searched for. The path's end may not be the adsorbed product's lowest form.", "eV": {"r²SCAN+rVV10": 1.58, "rev-vdW-DF2": 1.4, "RPBE": 0.78}, "agreement": "The slab's 2 methods with dispersion agree on the sign, and span 0.18 eV, or 11% of r²SCAN+rVV10's value. RPBE, without dispersion, has the same sign as r²SCAN+rVV10.", "zero_point_term_to_add_eV": {"r²SCAN+rVV10": -0.02}}], "notes": ["A separate search found no form of the adsorbed product that lies more than 0.05 eV below the path's end in r²SCAN+rVV10."], "states": {"about": "All of these are r²SCAN+rVV10's, unless a key names another method. An atom's number is its place in the cell, and a bonded neighbour is any atom within about 1.3 times the sum of the covalent radii, which at a saddle can be a mere contact. Energies count from the surface before the step, with any arriving gas far away. Bader's charges are left out where their basins were doubtful, and on a slab with covalent bonds between like atoms, where their signs can mislead. Löwdin's are on another scale, and are too positive by the electrons that their orbitals miss, as their mean shows. Where a molecule has no bound empty level, its LUMO is a state of its box. The dipole is the whole cell's, and is positive where its positive end is on top.", "in_order": [{"state": "the surface before the step", "is": "a minimum", "energy_eV": 0.0, "lengths_Å": {"Al65–F68": 3.17}, "bonded_neighbours_Å": {"Al65": "F66 1.64, F67 1.78, Al52 2.60, Al53 2.71, Al56 2.82", "F68": "Al51 1.69"}, "loewdin_charges_e": {"Al65": 1.09, "F68": -0.53, "mean of all atoms": 0.05}, "work_function_eV": 4.99, "dipole_e_Å": -0.53}, {"state": "the path's start", "is": "a minimum", "energy_eV": 0.0, "lengths_Å": {"Al65–F68": 3.21}}, {"state": "the path's end", "is": "a minimum", "energy_eV": -0.83, "lengths_Å": {"Al65–F68": 1.78}, "bonded_neighbours_Å": {"Al65": "F66 1.64, F67 1.78, F68 1.78, Al52 2.58, Al51 2.93, Al56 2.93", "F68": "Al65 1.78, Al51 1.91"}, "loewdin_charges_e": {"Al65": 1.29, "F68": -0.48, "mean of all atoms": 0.05}, "work_function_eV": 4.74, "dipole_e_Å": -0.38, "other_bonds_since_the_reactants": "Al51–Al65 formed, and Al53–Al65 parted"}, {"state": "the surface after the step", "is": "a minimum", "loewdin_charges_e": {"mean of all atoms": 0.05}, "work_function_eV": 4.14, "dipole_e_Å": 0.0}, {"state": "the leaving gas", "is": "a molecule of AlF₃", "lengths_Å": {"Al65–F68": 1.63}, "bonded_neighbours_Å": {"Al65": "F67 1.63, F68 1.63, F66 1.63", "F68": "Al65 1.63"}, "bader_charges_e": {"Al65": 2.6, "F68": -0.87}, "loewdin_charges_e": {"Al65": 1.8, "F68": -0.54, "mean of all atoms": 0.05}, "homo_lumo_gap_eV": {"r²SCAN+rVV10": 8.18}}]}, "structures": {"about": "Positions in Å of the reacting groups and the atoms that hold them, with the vacuum along +z. The minima and saddles are r²SCAN+rVV10's. The slab is periodic in its plane, so two bonded atoms may be printed a cell apart.", "the path's start": "Al51 2.80 1.58 13.22; Al52 1.34 4.03 12.88; Al53 2.83 6.58 12.96; Al56 4.34 4.07 13.04; Al65 2.52 4.89 15.04; F66 2.13 5.13 16.62; F67 4.15 4.17 14.93; F68 2.78 1.69 14.91", "the path's end": "Al51 2.82 1.54 13.07; Al52 1.36 4.10 12.96; Al53 2.82 6.55 12.87; Al56 4.31 4.12 13.07; Al65 2.44 3.48 15.23; F66 1.98 3.75 16.78; F67 4.10 4.04 14.97; F68 2.78 1.75 14.97"}, "run_times": ["search for an adatom's site with the learned potential PET-MAD and D3(BJ), 2 runs (68 atoms): 420 to 497 s each on 16 vCPUs (Intel Xeon).", "r²SCAN+rVV10 relaxation, with the learned potential PET-MAD choosing the steps, 8 runs (64 to 68 atoms): 46 to 173 s each on 16 vCPUs (AMD EPYC, Intel Xeon).", "r²SCAN+rVV10 single point, with a search for lower electronic states, 10 runs (64 to 68 atoms): 130 to 279 s each on 16 vCPUs (AMD EPYC, Intel Xeon).", "r²SCAN+rVV10 relaxations of a molecule in the DFT code, from several shapes and spins (4 atoms): 71 s on 8 vCPUs (AMD EPYC).", "search for the step's paths with the learned potential PET-MAD and D3(BJ) (68 atoms): 254 s on 16 vCPUs (AMD EPYC).", "starts for a second search with the learned potential PET-MAD and D3(BJ) (68 atoms): 239 s on 8 vCPUs (AMD EPYC).", "searches for saddles and their ends with a learned potential, and not DFT (68 atoms): 6 s on one shared H100.", "r²SCAN+rVV10 search for saddles and their ends in the DFT code, with the learned potential PET-MAD choosing the steps (68 atoms): 422 s on 16 vCPUs (AMD EPYC).", "r²SCAN+rVV10 relaxation of a molecule in the DFT code, with the learned potential PET-MAD choosing the steps, 2 runs (4 atoms): 26 to 28 s each on 8 vCPUs (AMD EPYC, Intel Xeon).", "r²SCAN+rVV10 single point of a molecule in the DFT code, with a search for lower electronic states, 2 runs (4 atoms): 24 to 33 s each on 8 vCPUs (AMD EPYC, Intel Xeon).", "rev-vdW-DF2 single point of a molecule in the DFT code, with a search for lower electronic states (4 atoms): 24 s on 8 vCPUs (Intel Xeon).", "RPBE single point of a molecule in the DFT code, with a search for lower electronic states (4 atoms): 14 s on 8 vCPUs (Intel Xeon).", "rev-vdW-DF2 single point, with a search for lower electronic states, 2 runs (68 atoms): 69 to 83 s each on 16 vCPUs (AMD EPYC).", "RPBE single point, with a search for lower electronic states, 2 runs (68 atoms): 48 to 113 s each on 16 vCPUs (AMD EPYC).", "rev-vdW-DF2 single points on 2 structures in the DFT code, with a search for lower electronic states (68 atoms): 171 s on 16 vCPUs (AMD EPYC).", "RPBE single points on 2 structures in the DFT code, with a search for lower electronic states (68 atoms): 177 s on 16 vCPUs (AMD EPYC).", "r²SCAN+rVV10 force constants by finite differences in the DFT code, 3 runs (64 to 68 atoms): 207 to 956 s each on 16 vCPUs (AMD EPYC, Intel Xeon).", "r²SCAN+rVV10 force constants by finite differences in the DFT code (4 atoms): 118 s on 8 vCPUs (Intel Xeon)."]}